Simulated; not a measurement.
{"formula": "RuSbO4", "space_group": "I4_1md", "property": "orbital make-up of the electronic states", "method": {"name": "r²SCAN, with Löwdin's projections of the states", "program": "our DFT code", "known_error": "In our tests on 61 crystals, our DFT code and VASP agreed within 0.05 eV on a centre and 1 point on a share nine times in ten, but another choice of orbitals often changes a share by 10 to 60% of itself, and typically moves a centre by 0.1 eV, or by 0.3 for an early metal's d and 0.7 for a metal's p."}, "notes": ["Our DFT code projects the states on free atoms' orbitals, made orthogonal by Löwdin's method, and our own script averages over energy, so counts and shares are approximate.", "A shell's centre is the mean energy of the middle 80% of its filled states, over all its element's atoms, and its marks are the means around their 10% and 90% points. Its count includes its share of the bonds, so a formally empty shell has one too.", "What a shell has below the lowest energy that is counted, as in the 2s bands of N, O and F, is left out, so its count can be short.", "Energies are from the valence-band top, and states are counted down to −12 eV, or −17 for Sb 5s. A shell may have gaps between its marks, so its centre is a mean and needn't be a level. Weight in a distant band can pull a mark far out, and the centre too.", "The shares of the highest filled and the lowest empty state are means over any states that are degenerate with them. Those within 0.3 eV can differ, since a flatter band nearby can outweigh that state.", "The rest of the states lies in shells that aren't named, such as most elements' outer s, or in no orbital, as between the atoms. Most metals' empty p shells aren't projected on, so their neighbours' counts and shares take in part of that weight.", "These states are calculated without spin–orbit coupling, which would split Sb 5p.", "The remaining notes are on the crystal's structure and ground state.", "The magnetic orders were compared without spin–orbit coupling, which is strong on Ru, and can change which is lowest.", "r²SCAN can choose the wrong magnetic order, or give one to a crystal that really has none."], "caution": "The crystal's structure or ground state is in some doubt; see the notes after the results.", "structure": {"cell": {"a": 6.551, "c": 6.303}, "sites": [["Ru", "4a", 0, 0, 0], ["Sb", "4a", 0, 0, 0.4913], ["O", "8b", 0, 0.1923, 0.7377], ["O", "8b", 0, 0.1953, 0.248]], "relaxed_in": "r²SCAN", "starting_structure": "a calculated one from the Alexandria database"}, "values": {"filled_shells": {"Ru 4d": {"electrons_per_atom": 6.2, "centre_eV": -2.64, "lower_mark_eV": -7.2, "upper_mark_eV": -0.4}, "Sb 5s": {"electrons_per_atom": 0.8, "centre_eV": -9.92, "lower_mark_eV": -11.9, "upper_mark_eV": -2.4}, "Sb 5p": {"electrons_per_atom": 1.1, "centre_eV": -7.38, "lower_mark_eV": -8.9, "upper_mark_eV": -4.2}, "O 2p": {"electrons_per_atom": 5.0, "centre_eV": -5.33, "lower_mark_eV": -8.4, "upper_mark_eV": -3.1}}, "shares_within_0.3_eV_of_the_valence_band_top_percent": {"Ru 4d": 70, "O 2p": 25, "Sb 5p": 1, "Sb 5s": 1, "the rest": 2}, "shares_within_0.3_eV_of_the_conduction_band_bottom_percent": {"Sb 5s": 30, "O 2p": 29, "Ru 4d": 18, "Sb 5p": 3, "the rest": 20}, "shares_of_the_highest_filled_state_percent": {"Ru 4d": 67, "O 2p": 29, "Sb 5s": 2, "Sb 5p": 1, "the rest": 2}, "shares_of_the_lowest_empty_state_percent": {"Sb 5s": 27, "O 2p": 27, "Ru 4d": 22, "Sb 5p": 2, "the rest": 21}}, "ground_state": {"method": "r²SCAN", "program": "our DFT code", "energy_above_hull_meV_per_atom": 0, "magnetic_order": "antiferromagnetic"}, "notes_on_the_results": {"notes": ["The remaining notes are on the crystal's structure and ground state.", "Without a U, the gap in r²SCAN of a compound with moments on an open d shell can be several times too narrow."]}, "run_times": {"this_property": ["Our DFT code, r²SCAN single point with density of states (12 atoms, 7×7×7 k-mesh, 12×12×12 k-mesh for the density of states, spin-polarised): 70 s on 16 vCPUs (AMD EPYC)."]}}